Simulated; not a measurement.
{"formula": "Ba3NiTa2O9", "space_group": "P-3m1", "property": "the electronic and static permittivities, Born charges and optical vibrations at Γ", "method": {"name": "the dielectric response, starting from the crystal as relaxed in HSE06+D3", "program": "our DFT code", "run_in": "HSE06+D3", "as_run": ["Our DFT code calculated the response to a field and the vibrations at Γ by perturbation theory in HSE06+D3, for the relaxed crystal, in its magnetic order and averaged over that order's domains. The force constants come from a coarser k-mesh than usual, on which soft polar vibrations come out too soft."], "by_quantity": ["birefringence: HSE06+D3, of the electrons alone, at long wavelengths; in size", "refractive index: HSE06+D3, of the electrons alone, at long wavelengths"], "in_general": "Perturbation theory gives the electronic permittivity and, except in most magnets, the Born charges. Where it can't take the ground state's functional, another stands in. Harmonic vibrations give the ions' part. Against measurements, r²SCAN's electronic permittivity was typically 5% off (HSE06's 2%), at worst 31% high or 66% low, and the top frequency 3%. Across 120 crystals, r²SCAN's static permittivity was typically 4% off below 20, and 21% above. Our DFT code gives the electrons' response and force constants. A repeat uses VASP. Our own scripts take slopes where runs give only forces or Berry phases, impose symmetry and sum rules, find the modes, and apply Gonze and Lee's formulas."}, "notes": ["Our DFT code calculated the response to a field and the vibrations at Γ by perturbation theory in HSE06+D3, for the relaxed crystal, in its magnetic order and averaged over that order's domains. The force constants come from a coarser k-mesh than usual, on which soft polar vibrations come out too soft."], "structure": {"cell": {"a": 5.701, "c": 7.017}, "sites": [["Ba", "1a", 0, 0, 0], ["Ba", "2d", "1/3", "2/3", 0.3394], ["Ni", "1b", 0, 0, 0.5], ["Ta", "2d", "1/3", "2/3", 0.823], ["O", "3e", 0.5, 0, 0], ["O", "6i", 0.1708, 0.8292, 0.6744]], "relaxed_in": "HSE06+D3", "starting_structure": "a measured one from the Crystallography Open Database"}, "values": {"electronic_permittivity": 4.36, "static_permittivity": 23.1, "refractive_index": 2.088, "birefringence": 0.012, "lowest_optical_vibration_at_Γ_in_cm⁻¹": 103, "highest_vibration_at_Γ_without_the_longitudinal_shift_in_cm⁻¹": 854, "highest_vibration_at_Γ_with_the_longitudinal_shift_in_cm⁻¹": 855}, "notes_on_the_results": {"notes": ["Electronic permittivity ε∞, with the ions held: 4.38 in the plane of a and b and 4.33 along c, with a mean of 4.36. Well below the gap and above the vibrations, the mean gives a refractive index of 2.088, and the birefringence is 0.012, with the lower index for a field along c.", "Born charges in e, as means over directions: Ba1 +2.79 (principal values +2.43, +2.97 and +2.97), Ba2 +2.82, Ni +2.50, Ta +6.62, O1 −2.94 (principal values −5.03, −1.92 and −1.87), O2 −2.56 (principal values −3.86, −1.92 and −1.90).", "Static permittivity, with the ions free and the cell held: 24.4 in the plane of a and b and 20.6 along c, with a mean of 23.1. Of the 18.8 that the ions add to the mean, 5.75 comes from the vibration at 248 cm⁻¹ (kinetic energy 59% O and 40% Ni), 3.07 from that at 235 cm⁻¹ (40% O, 32% Ni and 26% Ta) and 2.67 from that at 291 cm⁻¹ (70% O and 27% Ta). The lowest vibration that adds 0.1 or more is at 103 cm⁻¹ (90% Ba), and adds 0.12. The polar vibrations' mean frequency, weighted by what each adds and taken over inverse squares, is 206 cm⁻¹.", "Optical vibrations at Γ, without the longitudinal shift, run from 103 to 854 cm⁻¹, and number 42. The lowest one's kinetic energy is 90% Ba, and the highest one's 100% O. With the field that a long polar wave brings, the highest frequency in any direction is 855 cm⁻¹."]}, "run_times": {"this_calculation": ["Our DFT code, HSE06+D3 DFPT Γ-point phonons with their ground state (30 atoms, 12 k-points, spin-polarised): 1.7 h on 32 vCPUs (AMD EPYC).", "Our DFT code, HSE06 single point (30 atoms, 8 k-points, spin-polarised): 24 s on 16 vCPUs (AMD EPYC).", "Our DFT code, HSE06 DFPT permittivity and Born charges with their ground state, 2 runs (30 atoms, spin-polarised): 29 min (8 k-points) and 34 min (24 k-points) on 32 vCPUs (Intel Xeon).", "Together these used 89 vCPU-hours."]}}